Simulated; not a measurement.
{"formula": "La2CuZnSi2", "space_group": "P-6m2", "property": "plasma frequency and Fermi velocity", "method": {"name": "r²SCAN", "program": "The DFT code and BoltzTraP2 26.3.1", "known_error": "In our tests on 28 metals, its plasma frequencies missed the measured ones by 13% in the median and were mostly too high, most of all in the magnets Fe and FeSn, at 1.7 and 2.6 times the measured."}, "notes": ["BoltzTraP2 interpolated the bands from 312 irreducible k-points. The sums over the Fermi surface are at 300 K, without spin–orbit coupling. The plasma frequency is Drude's, unscreened. All electrons are taken to have one mean free path λ, which isn't calculated. Correlations that make electrons heavier are left out.", "These are the figures of the magnetic order that is given, and can change much with that order."], "caution": "The crystal's structure or ground state is in some doubt; see the notes after the results.", "structure": {"cell": {"a": 4.198, "c": 8.681}, "sites": [["La", "2g", 0, 0, 0.2401], ["Cu", "1c", "1/3", "2/3", 0], ["Zn", "1f", "2/3", "1/3", 0.5], ["Si", "1d", "1/3", "2/3", 0.5], ["Si", "1e", "2/3", "1/3", 0]], "relaxed_in": "r²SCAN", "starting_structure": "a calculated one from the Open Quantum Materials Database"}, "values": {"plasma_frequency_eV": 2.72, "rms_fermi_velocity_1e5_m_per_s": 2.89, "resistivity_times_mean_free_path_1e-16_ohm_m2": 22.2, "lowest_plasma_frequency_eV": 1.02, "highest_plasma_frequency_eV": 3.25, "resistivity_times_mean_free_path_along_best_axis_1e-16_ohm_m2": 15.9, "resistivity_times_mean_free_path_along_worst_axis_1e-16_ohm_m2": 103, "spin_polarisation_of_current_percent": 13}, "ground_state": {"method": "r²SCAN", "program": "dft", "energy_above_hull_meV_per_atom": 6, "magnetic_order": "ferromagnetic", "kind_of_order_is_decided_in_this_method": false}, "notes_on_the_results": {"notes": ["The plasma frequency is 3.25 eV in the ab plane and 1.02 along c, with a root mean square of 2.72.", "The resistivity times λ is 15.9 × 10⁻¹⁶ Ω m² in the ab plane and 103 along c, with a harmonic mean of 22.2.", "The mean plasma frequency is 2.04 eV for the majority spin and 1.79 eV for the minority spin, which add in squares. In these sums the two spins have 0.31 and 0.44 states per eV and atom, with root-mean-square velocities of 3.38 and 2.49 × 10⁵ m/s. With one relaxation time, the current's spin polarisation is 13%, in favour of the majority spin.", "The remaining notes are on the crystal's structure and ground state.", "The magnetic order is undecided, since the lowest states are too close to rank with confidence. DFT often gives a metal weak moments that the real one lacks, so this one's may not be real."]}, "run_times": {"this_property": ["r²SCAN single point with band energies (6 atoms, 864 k-points, bands at 64 k-points, spin-polarised): 49 s on 4 vCPUs (AMD EPYC).", "r²SCAN single point with band energies, 4 runs (6 atoms, 864 k-points, spin-polarised): from 20 s (bands at 312 k-points) to 28 s (bands at 320 k-points) on 16 vCPUs (AMD EPYC), summing to 94 s.", "BoltzTraP2, band interpolation and Boltzmann transport, 3 runs (6 atoms, 12 bands): from 6 s (64 irreducible k-points) to 7 s (312 irreducible k-points) on 4 vCPUs (Intel Xeon), summing to 20 s.", "Together these used 30 vCPU-minutes."]}}